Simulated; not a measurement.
{"formula": "Li3DySb2", "space_group": "P-3m1", "property": "electric field gradients and quadrupole couplings", "method": {"name": "r²SCAN", "program": "our DFT code", "known_error": "In our tests on 74 crystals, 83 quadrupole couplings of various elements lay typically 10% from the measured ones, and within 25% four times in five, though small ones can be far off."}, "notes": ["The gradients are for atoms at rest. Vzz is the tensor's principal value of largest size. A coupling is the size of eQVzz/h, for the isotope's tabulated quadrupole moment Q (Stone, IAEA, INDC(NDS)-0833, 2021). A site's number counts its element's sites in the structure's order.", "Spin–orbit coupling is left out, which can move the gradients at and beside Sb. In our tests it moved some heavy elements' by next to nothing, and Bi's in Bi₂Se₃ by over half.", "In our tests on five metals of lanthanides with 4f in the core, each relaxed in both codes, our DFT code's and VASP's gradients at atoms other than the lanthanide and Pt differed by up to a quarter, and small ones and their asymmetries by more.", "Any hyperfine field from the 4f moments of Dy is left out.", "The remaining notes are on the crystal's structure and ground state.", "Dy is calculated as trivalent, with its 4f electrons held in the core, so their moment and levels are left out. Its PAW file is pslibrary's, regenerated with an added f projector that was set by agreement with VASP.", "The ground state's values with spin–orbit coupling are our DFT code's without it, plus the changes that VASP finds in r²SCAN, since our DFT code can't add it with our PAW files that hold 4f electrons in the core."], "caution": "Some of these results are doubtful; see the notes after them.", "values": {"sites": {"Li1": {"Vzz_1e21_V_per_m2": -0.02}, "Li2": {"Vzz_1e21_V_per_m2": 0.01}, "Dy": {"Vzz_1e21_V_per_m2": null}, "Sb": {"Vzz_1e21_V_per_m2": 0.63, "asymmetry": 0.0, "Vzz_axis": "along c (towards a neighbouring Li)", "isotope": "121Sb", "quadrupole_coupling_size_MHz": 8.32, "highest_NQR_line_MHz": 2.49}}}, "structure": {"cell": {"a": 4.527, "c": 7.172}, "sites": [["Li", "1a", 0, 0, 0], ["Li", "2d", "1/3", "2/3", 0.1475], ["Dy", "1b", 0, 0, 0.5], ["Sb", "2d", "1/3", "2/3", 0.7479]], "relaxed_in": "r²SCAN", "starting_structure": "a calculated one from the Materials Project"}, "ground_state": {"method": "r²SCAN", "program": "our DFT code", "energy_above_hull_meV_per_atom": 0, "magnetic_order_without_4f_moments": "none"}, "notes_on_the_results": {"notes": ["In 10²¹ V/m², Vzz comes out as −2.65 (asymmetry 0.00) at Dy. That isn't given as a value, since the 4f electrons are frozen as a round shell, which leaves out their own gradient.", "By Löwdin's projections, Sb's p orbital along the axis of Vzz holds 1.49 electrons, and the two across it 1.48 each on average. These counts move charge from anions to cations, so they compare only between sites with like neighbours, and to about 0.03 electron. In our tests an imbalance of under 0.2 electron followed the gradient poorly.", "At Li1 and Li2, a coarser mesh of k-points may change the gradient by up to a quarter, or by 0.04 × 10²¹ V/m² where it is small.", "At Li1 the asymmetry comes out as 0.00, and 7Li's coupling and highest NQR line as 0.024 and 0.012 MHz. Only Vzz is given as a value, and it shows only that the gradient is near zero, since in a metal so small a one may be mostly the k-mesh's noise.", "At Li2 the asymmetry comes out as 0.00, and 7Li's coupling and highest NQR line as 0.012 and 0.006 MHz. Only Vzz is given as a value, and it shows only that the gradient is near zero, since in a metal so small a one may be mostly the k-mesh's noise.", "The remaining notes are on the crystal's structure and ground state.", "The ground state's bands, in r²SCAN, touch or overlap only slightly, and that functional can close a real gap."]}, "run_times": {"this_property": ["Our DFT code, r²SCAN single point with electric field gradients (6 atoms, 3,600 k-points): 9 s on 16 vCPUs (AMD EPYC).", "Our DFT code, r²SCAN single point with electric field gradients (6 atoms, 1,728 k-points): 15 s on 4 vCPUs (AMD EPYC).", "Our DFT code, r²SCAN single point (6 atoms, 847 k-points): 11 s on 4 vCPUs (AMD EPYC).", "Together these used 4.1 vCPU-minutes."]}}